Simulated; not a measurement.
{"formula": "CsNa2LaCl6", "space_group": "R3", "property": "spin–orbit splittings at the band edges", "method": {"name": "r²SCAN with spin–orbit coupling", "program": "dft", "known_error": "In our tests on 11 semiconductors with no atom heavier than tellurium, r²SCAN's split-off energies were typically 5% under the measured ones (in Carrier and Wei, arXiv:cond-mat/0403409), while its gaps are usually too narrow, and its spin splittings have had only one test against measurement (Sakano et al., arXiv:1205.3005)."}, "notes": ["The bands, and so the gap, were made self-consistent with spin–orbit coupling, with no atom moved.", "Coordinates of k are in the reciprocal axes of the conventional cell.", "The remaining notes are on the crystal's structure and ground state.", "The gap of a halide in r²SCAN+rVV10 is typically 25 to 35% too narrow, by our tests."], "structure": {"cell": {"a": 7.27, "c": 19.415}, "sites": [["Cs", "3a", 0, 0, 0], ["Na", "3a", 0, 0, 0.2224], ["Na", "3a", 0, 0, 0.7378], ["La", "3a", 0, 0, 0.5387], ["Cl", "9b", 0.0167, 0.3343, 0.8101], ["Cl", "9b", 0.1281, 0.7814, 0.3043]], "relaxed_in": "r²SCAN+rVV10", "starting_structure": "a calculated one from the Alexandria database"}, "values": {"r²SCAN_gap_without_the_coupling_eV": 4.97, "r²SCAN_gap_with_the_coupling_eV": 4.87, "valence_top_at": "Γ", "conduction_bottom_at": "near k = (0.11, −0.06, 1)", "valence_spin_splitting_meV": 0, "valence_spin_splitting_coefficient_α_eV_Å": "under 0.05", "conduction_spin_splitting_meV": 4, "conduction_spin_splitting_coefficient_α_eV_Å": "under 0.05"}, "ground_state": {"method": "r²SCAN+rVV10", "program": "dft", "energy_above_hull_meV_per_atom": 61, "magnetic_order": "none"}, "notes_on_the_results": {"notes": ["Without the coupling, neither edge is a threefold level that lies clear of the other bands, so no split-off energy is given.", "Spins at the valence edge: the band's two branches lie within 1 meV of each other. Near Γ they have no splitting that is linear in k, or one with a coefficient under 0.05 eV Å. The fit gives about 0.005, which is too small to be resolved here.", "Spins at the conduction edge: the band's two branches lie 3.9 meV apart. The edge lies 0.188 Å⁻¹ from the zone-boundary point k = (0, 0, 1.5), where time reversal makes them meet, and 1.3 meV lower than the band there. Near that point they have no splitting that is linear in k, or one with a coefficient under 0.05 eV Å. The fit gives about 0.015, which is too small to be resolved here."]}, "run_times": {"this_property": ["r²SCAN single point, 2 runs (10 atoms): 10 s (50 k-points) and 20 s (5×5×5 k-mesh) on 4 vCPUs (Intel Xeon).", "r²SCAN single point with band energies, 2 runs (10 atoms, 50 k-points): 14 s (bands at 22 k-points) and 41 s (bands at 42 k-points) on 4 vCPUs (Intel Xeon).", "r²SCAN+SOC single point with band energies (10 atoms, 50 k-points, with a search for the band edges over many further k-points): 31 s on 16 vCPUs (Intel Xeon).", "Together these used 14 vCPU-minutes."]}}